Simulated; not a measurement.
{"material": "amorphous As₂₉Sb₁₀In₉Se₅₂", "family": "selector and phase-change alloys", "design": {"base": "Se", "second": "Sb", "second_percent": 10, "third": "As", "third_percent": 29, "fourth": "In", "fourth_percent": 9}, "nominal_atomic_percent": {"As": 29.0, "In": 9.0, "Sb": 10.0, "Se": 52.0}, "method": "One cell of this glass, which learned potentials quenched from the melt and DFT then relaxed. One cell's values scatter about the glass's. The melts were cooled under a load, which was chosen to bring six trial glasses near their measured densities. So fast a quench leaves more disorder than a real glass has, and the composition may really crystallise or unmix. VASP then calculated the cells in r²SCAN+rVV10 at one k-point, without spin. A cell counts as relaxed if no force is over 0.15 eV/Å. A learned potential proposes how the ions follow a strain or a field, and directions in which it slides are pinned. That can leave one cell's modulus a fifth too high. The moduli are Voigt's averages, an upper bound. Neighbours are counted within 0.4 Å of the sum of their covalent radii but not across four-membered rings, and their means are over the atoms. The mean bond length averages each kind of bond's median. The formation energy is from the elements' crystals and molecules, whose runs had their own cutoff and k-meshes, with no correction. The electrons' responses are plain r²SCAN's. The spectrum is of independent electrons on a finer mesh, with the empty bands raised by HSE06's shift. Tauc's line is fitted where α is 100,000 to 400,000 per cm. The index is at 1550 nm, from that spectrum alone. The index leaves out the defects' absorption, below the Tauc gap or under 0.25 eV in r²SCAN. A nearly gapless cell's index can be a fifth from the others'.", "check_against_measurements": {"summary": "Against measurements on chalcogenide films and glasses, this method's mean error, and its root-mean-square error in a change, were: density 3% low and 4% (32 cases, and 1 with no value); Young's modulus 14% low and 20% (32 cases); index 7% high and 11% (18 cases); dielectric constant κ 4% high and 24% (8 cases, and 2 with no value); Tauc gap 22% low and 29% (27 cases). Over amorphous materials of all sorts, they were 1% high and 2% for 50 bond lengths, and 1% high and 13% for 53 coordination numbers. Between like materials the Tauc gap did no better than predicting no change. There were too few cases to judge dielectric constant κ. No formation energy or thermal conductivity was compared.", "properties": {"density": {"bar": "met", "least_change_taken_as_resolved": "10%"}, "Young's modulus": {"bar": "missed, with an error in a change of 20%, against a bar of 13% and 44% for predicting no change", "least_change_taken_as_resolved": "22%"}, "refractive index": {"bar": "missed, with an error in a change of 11%, against a bar of 3.5% and 22% for predicting no change", "least_change_taken_as_resolved": "13%"}, "mean bond length": {"bar": "missed, with an error in a change of 2.7% among films, against a bar of 2% and 22% for predicting no change", "least_change_taken_as_resolved": "4%"}, "mean coordination number": {"bar": "missed, with an error in a change of 13% (15% among films), against a bar of 10% and 69% for predicting no change", "least_change_taken_as_resolved": "17%"}}, "failed": {"Tauc gap, between like materials": "an error in a change of 29%, against a bar of 9% and 24% for predicting no change"}}, "atoms_in_the_cell": {"As": 29, "In": 9, "Sb": 10, "Se": 52}, "density_g_per_cm3": 4.879, "youngs_modulus_gpa": 20.147, "mean_coordination": 2.88, "mean_bond_length_angstrom": 2.575, "formation_energy_ev_per_atom": -0.163, "static_dielectric_constant": 17.074, "refractive_index": 3.116, "tauc_gap_ev": 1.241, "bulk_modulus_gpa": 15.927, "shear_modulus_gpa": 7.814, "electronic_dielectric_constant": 8.894, "hse06_gap_between_levels_at_gamma_ev": 1.28, "failures": [], "structure_from_the_learned_potential": {"cubic_cell_side_angstrom": 14.243, "positions_angstrom": {"As": [[3.323, 2.457, 0.826], [3.991, 0.319, 1.903], [1.099, 7.315, 3.845], [11.749, 7.179, 4.287], [13.906, 12.18, 8.23], [12.037, 5.424, 6.003], [10.309, 2.621, 12.786], [8.385, 4.099, 13.383], [4.481, 11.722, 0.006], [0.262, 1.548, 13.986], [1.771, 7.549, 10.011], [8.182, 5.571, 4.626], [8.718, 8.069, 7.875], [3.443, 12.593, 4.924], [13.141, 3.401, 0.663], [13.458, 6.006, 2.83], [8.958, 0.507, 10.282], [13.655, 8.494, 5.241], [1.484, 2.553, 12.084], [10.892, 11.919, 3.17], [7.061, 4.288, 11.186], [1.321, 5.532, 5.577], [4.862, 11.747, 3.054], [1.56, 9.249, 8.174], [3.754, 6.11, 1.435], [6.736, 3.451, 1.06], [0.135, 1.048, 10.697], [13.876, 6.75, 7.019], [12.921, 0.289, 12.545]], "In": [[11.317, 13.864, 6.409], [7.888, 11.225, 1.324], [7.523, 7.353, 1.177], [7.263, 9.735, 4.803], [6.936, 11.529, 11.718], [13.945, 12.004, 4.337], [4.484, 8.621, 12.785], [11.465, 11.364, 13.577], [5.093, 9.277, 8.209]], "Sb": [[0.343, 4.91, 11.477], [10.593, 5.571, 9.985], [9.111, 2.216, 3.913], [2.814, 0.11, 8.13], [8.361, 11.757, 7.975], [6.163, 2.131, 8.01], [9.654, 8.703, 11.994], [3.36, 3.83, 9.507], [12.155, 1.87, 9.264], [0.756, 7.976, 14.164]], "Se": [[13.751, 12.343, 12.94], [7.162, 9.617, 9.883], [12.589, 4.985, 13.156], [5.335, 2.338, 13.699], [6.714, 7.58, 6.691], [2.801, 13.428, 0.145], [9.424, 6.117, 13.985], [12.4, 11.393, 6.453], [11.542, 7.908, 10.213], [8.771, 13.87, 6.36], [7.223, 3.4, 5.265], [1.776, 2.489, 7.948], [6.97, 9.379, 13.763], [4.193, 11.205, 11.889], [7.618, 1.405, 1.91], [2.508, 0.3, 3.787], [11.309, 8.845, 13.992], [5.381, 6.141, 13.907], [12.211, 13.953, 3.714], [9.992, 5.782, 7.363], [8.357, 2.815, 9.52], [3.073, 10.963, 8.771], [4.952, 9.434, 3.593], [1.957, 10.849, 4.227], [2.955, 9.078, 0.646], [12.695, 10.546, 2.487], [12.002, 13.308, 9.249], [10.063, 12.8, 1.05], [4.697, 1.695, 10.171], [6.103, 11.412, 6.773], [8.705, 0.805, 12.651], [0.655, 13.764, 6.728], [1.596, 13.46, 10.309], [6.941, 13.56, 9.835], [7.882, 6.295, 10.389], [9.731, 4.571, 2.998], [0.731, 8.892, 11.699], [4.156, 7.491, 10.42], [11.07, 2.141, 0.763], [4.078, 3.901, 2.547], [7.098, 12.418, 3.568], [8.928, 9.161, 2.678], [14.119, 4.096, 4.139], [3.056, 7.946, 6.868], [1.764, 5.521, 0.121], [6.361, 6.35, 3.295], [9.768, 11.355, 11.52], [9.56, 9.675, 6.301], [12.199, 2.064, 6.751], [6.554, 13.016, 13.937], [13.283, 4.414, 9.25], [5.202, 4.492, 7.778]]}}, "structure_relaxed_by_dft": {"cubic_cell_side_angstrom": 14.266, "positions_angstrom": {"As": [[3.108, 2.519, 1.004], [3.822, 0.312, 1.882], [1.112, 7.229, 3.775], [11.778, 7.136, 4.273], [13.897, 12.223, 8.276], [12.101, 5.385, 5.995], [10.292, 2.672, 12.766], [8.36, 4.055, 13.444], [4.558, 11.832, 14.155], [0.2, 1.553, 13.972], [1.85, 7.525, 10.013], [8.391, 5.603, 4.647], [8.732, 8.142, 7.92], [3.43, 12.58, 4.981], [13.093, 3.402, 0.659], [13.452, 5.98, 2.757], [8.963, 0.5, 10.372], [13.7, 8.478, 5.167], [1.469, 2.546, 12.125], [11.008, 11.946, 3.189], [7.172, 4.21, 11.165], [1.313, 5.449, 5.513], [4.744, 11.663, 3.036], [1.544, 9.188, 8.13], [3.614, 6.612, 1.424], [6.317, 3.638, 1.37], [0.16, 1.058, 10.68], [13.936, 6.741, 6.967], [12.895, 0.286, 12.504]], "In": [[11.337, 13.878, 6.413], [7.896, 11.204, 1.336], [7.574, 7.336, 1.193], [7.251, 9.733, 4.799], [7.126, 11.528, 11.732], [14.093, 12.078, 4.39], [4.565, 8.695, 12.726], [11.461, 11.396, 13.624], [5.08, 9.281, 8.194]], "Sb": [[0.304, 4.916, 11.488], [10.615, 5.562, 9.983], [9.077, 2.165, 3.908], [2.841, 0.052, 8.193], [8.352, 11.828, 7.948], [6.208, 2.115, 8.033], [9.719, 8.669, 12.023], [3.424, 3.827, 9.583], [12.194, 1.949, 9.273], [0.636, 8.021, 14.114]], "Se": [[13.759, 12.427, 13.09], [7.251, 9.669, 9.767], [12.53, 4.916, 13.12], [5.067, 2.462, 13.864], [6.771, 7.597, 6.666], [2.893, 13.553, 14.167], [9.421, 6.108, 13.976], [12.436, 11.418, 6.458], [11.58, 7.906, 10.249], [8.769, 13.942, 6.331], [7.447, 3.493, 5.456], [1.846, 2.46, 8.02], [7.071, 9.411, 13.726], [4.291, 11.241, 11.82], [7.265, 1.535, 2.152], [2.22, 0.025, 3.66], [11.336, 8.872, 14.059], [5.336, 6.316, 14.015], [12.274, 13.994, 3.737], [10.07, 5.748, 7.381], [8.433, 2.791, 9.445], [3.018, 10.928, 8.74], [4.971, 9.335, 3.51], [1.984, 10.715, 4.644], [2.957, 9.024, 0.633], [12.861, 10.646, 2.475], [11.991, 13.372, 9.265], [10.051, 12.818, 1.102], [4.781, 1.7, 10.233], [6.078, 11.428, 6.762], [8.546, 0.943, 12.68], [0.637, 13.83, 6.781], [1.558, 13.44, 10.331], [6.956, 13.581, 9.86], [7.952, 6.246, 10.353], [9.849, 4.513, 3.027], [0.854, 8.948, 11.683], [4.252, 7.492, 10.373], [11.046, 2.093, 0.716], [4.186, 3.911, 2.654], [6.998, 12.361, 3.531], [8.934, 9.123, 2.698], [14.188, 4.046, 3.996], [3.098, 7.872, 6.893], [1.748, 5.648, 0.156], [6.472, 6.179, 3.311], [9.881, 11.348, 11.48], [9.556, 9.763, 6.35], [12.26, 2.061, 6.774], [6.65, 13.067, 13.903], [13.395, 4.44, 9.214], [5.265, 4.5, 7.867]]}}, "run_times": ["melt and quench on a learned NEP in LAMMPS, and an anneal on PET-MAD-S 1.6, 6 runs (100 atoms): 881 to 911 s each on 4 vCPUs (AMD EPYC).", "r²SCAN+rVV10 relaxation in VASP, 6 runs (100 atoms): 358 to 1,137 s each on 16 vCPUs (AMD EPYC, Intel Xeon).", "r²SCAN response to a field in VASP, 4 runs (100 atoms): 1,988 to 4,661 s each on 16 vCPUs (AMD EPYC).", "r²SCAN+rVV10 force constants in VASP, with no result: 316 s on 16 vCPUs (AMD EPYC).", "r²SCAN+rVV10 elastic constants in VASP, 6 runs (100 atoms): 703 to 1,018 s each on 16 vCPUs (AMD EPYC, Intel Xeon).", "HSE06 levels in VASP, 4 runs (100 atoms): 167 to 285 s each on 16 vCPUs (AMD EPYC, Intel Xeon).", "r²SCAN optical spectrum in VASP, 4 runs (100 atoms): 319 to 859 s each on 16 vCPUs (AMD EPYC, Intel Xeon).", "r²SCAN+rVV10 force constants in VASP, 3 runs (100 atoms): 540 to 1,386 s each on 16 vCPUs (AMD EPYC, Intel Xeon)."]}